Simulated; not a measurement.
{"formula": "Sr2ZnGa3", "space_group": "Cm", "property": "relaxed structure and formation energy", "method": {"name": "r²SCAN", "program": "dft", "known_error": "On alloys and other crystals with few anions or none in our tests, it missed measured formation enthalpies by 0.05 eV per atom and volumes by 1.5% on average. Its competing phases and elements may have used one too. Put on one zero, their energies agreed within 0.13 meV per atom in nine of ten, but about one magnetic run in fifty ended in another state."}, "notes": ["A learned potential took the relaxation's first steps, and DFT finished it. No distortion of lower symmetry was looked for, except any that an order of spins or orbitals brings, so the crystal may be unstable against one.", "The hull is built from a list of measured and predicted phases of these elements, in the same method. Most of those were relaxed by a learned potential and then loosely by DFT, which in a few left the potential's cell as it was.", "The states at the Fermi level are averaged over about 0.1 eV.", "A label such as Sr1 counts that element's sites, in the structure's order.", "The formation energy is relative to fcc Sr (ferromagnetic in r²SCAN, unlike the real metal; the moments lower that metal by about 8 meV per Sr atom), hcp Zn and α-Ga.", "Our list of phases has no other structure of this formula, so none was compared."], "structure": {"cell": {"a": 11.015, "b": 4.614, "c": 7.722, "beta": 134.32}, "sites": [["Sr", "2a", 0, 0, 0], ["Sr", "2a", 0.0944, 0, 0.597], ["Zn", "2a", 0.3786, 0, 0.5623], ["Ga", "2a", 0.3874, 0, 0.2034], ["Ga", "2a", 0.7086, 0, 0.0232], ["Ga", "2a", 0.7115, 0, 0.3993]], "relaxed_in": "r²SCAN", "before_relaxation": {"source": "a guess, made by putting other elements into another crystal's structure, and relaxing or resizing it with learned potentials", "space_group": "Cm", "cell": {"a": 10.997, "b": 4.639, "c": 7.723, "beta": 134.44}, "sites": [["Sr", "2a", 0, 0, 0], ["Sr", "2a", 0.0982, 0, 0.5999], ["Zn", "2a", 0.3795, 0, 0.559], ["Ga", "2a", 0.3901, 0, 0.2061], ["Ga", "2a", 0.7069, 0, 0.0215], ["Ga", "2a", 0.7153, 0, 0.3988]]}}, "values": {"formation_energy_eV_per_atom": -0.498, "energy_above_hull_meV_per_atom": 16, "cohesive_energy_eV_per_atom": 2.76, "band_gap_eV": 0.0, "states_at_fermi_level_per_eV_per_atom": 0.31, "unenhanced_sommerfeld_coefficient_mJ_per_K2_per_mol_of_atoms": 0.72, "density_g_per_cm3": 5.32, "volume_Å3_per_atom": 23.4, "magnetic_order": "none", "dimensions_of_bonding": 3, "is_polar": true, "nearest_neighbours_Å": {"Zn–Ga": 2.66, "Ga–Ga": 2.7, "Sr–Ga": 3.17}, "neighbours": {"Sr1": "9 Ga at 3.17 to 3.47 Å, 3 Zn (1 at 3.31 and 2 at 3.50 Å) and 4 Sr (1 at 3.91, 2 at 3.94 and 1 at 3.95 Å)", "Sr2": "9 Ga at 3.17 to 3.47 Å, 3 Zn (2 at 3.19 and 1 at 3.32 Å) and 4 Sr (1 at 3.91, 2 at 3.94 and 1 at 3.95 Å)", "Zn": "4 Ga (2 at 2.66, 1 at 2.79 and 1 at 2.84 Å) and 6 Sr at 3.19 to 3.50 Å", "Ga1": "3 Ga (2 at 2.70 and 1 at 2.74 Å), 1 Zn at 2.84 Å and 6 Sr at 3.17 to 3.47 Å", "Ga2": "3 Ga (2 at 2.70 and 1 at 2.88 Å), 1 Zn at 2.79 Å and 6 Sr at 3.17 to 3.46 Å", "Ga3": "2 Zn at 2.66 Å, 2 Ga at 2.74 and 2.88 Å and 6 Sr at 3.20 to 3.47 Å"}, "lowest_mixture_of_other_formulas": [{"formula": "SrGa2", "space_group": "P6/mmm", "share_of_atoms": 0.5, "formation_energy_eV_per_atom": -0.602, "structure_is_from": "the Materials Project"}, {"formula": "SrZnGa", "space_group": "Imm2", "share_of_atoms": 0.5, "formation_energy_eV_per_atom": -0.426, "structure_is_from": "OQMD"}], "energy_above_that_mixture_meV_per_atom": 16}, "notes_on_the_results": {"notes": ["The relaxed crystal is itself among the listed phases, one built by analogy with a form of Ca₂ZnGa₃.", "No moments survive from a start with parallel spins."]}, "run_times": {"relaxation_and_ground_state": ["The learned potential PET-MAD, first guess at the structure, which DFT may not use (6 atoms): 12 s on 4 vCPUs (AMD EPYC).", "r²SCAN single point, 4 runs (6 atoms): from 12 s (72 k-points, spin-polarised) to 37 s (720 k-points) on 4 vCPUs (AMD EPYC), summing to 86 s.", "r²SCAN relaxation (6 atoms, 288 k-points, 6 steps): 12 s on 16 vCPUs (AMD EPYC).", "r²SCAN single point with band energies (6 atoms, 320 k-points, bands at 390 k-points): 21 s on 16 vCPUs (AMD EPYC).", "Together these used 15 vCPU-minutes."]}}